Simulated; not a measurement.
{"material": "amorphous Sb₈Se₉₂", "nominal_atomic_percent": {"Sb": 8.0, "Se": 92.0}, "how_its_cells_were_made": "A learned potential (a NEP) cooled 6 melts of about 100 atoms (starting temperature 1200 K) at 0.7 K/ps, under 0.3 GPa, and another, PET-MAD, annealed them. VASP, in r²SCAN+rVV10 without spin, then relaxed each glass's atoms and volume at 0 K. The melts were cooled under a load, which was chosen to bring six trial glasses near their measured densities. So fast a quench leaves more disorder than a real glass has, and the composition may really crystallise or unmix.", "cell": "Number 6 of 6. One cell's values scatter about the glass's.", "atoms_in_the_cell": {"Sb": 8, "Se": 92}, "structure": {"method": "A learned potential's quench, last relaxed in r²SCAN+rVV10 by our DFT code.", "cubic_cell_side_angstrom": 14.66, "positions_angstrom": {"Sb": [[1.75, 11.98, 0.14], [12.44, 12.41, 7.29], [13.61, 1.02, 6.06], [9.39, 9.97, 7.65], [14.53, 9.81, 12.3], [12.73, 7.62, 8.38], [7.72, 12.91, 13.36], [10.11, 1.78, 1.07]], "Se": [[10.63, 11.3, 5.78], [5.4, 11.72, 5.9], [6.58, 0.82, 13.99], [7.77, 4.78, 10.31], [12.92, 1.33, 12.4], [0.83, 11.78, 9.42], [5.75, 4.97, 5.14], [5.18, 7.97, 10.25], [4.53, 11.14, 12.04], [7.05, 7.1, 2.38], [1.62, 4.96, 9.45], [9.93, 4.07, 6.36], [3.27, 0.14, 12.85], [1.94, 4.26, 13.32], [4.84, 2.9, 11.27], [3.01, 6.35, 2.05], [6.31, 10.77, 2.52], [11.36, 3.07, 12.24], [9.16, 8.58, 14.6], [13.56, 12.52, 0.12], [14.32, 1.82, 9.2], [2.03, 1.04, 3.84], [8.2, 2.99, 7.48], [8.19, 0.16, 10.03], [7.23, 1.56, 5.86], [13.21, 12.53, 2.51], [5.5, 4.5, 9.69], [11.48, 0.19, 7.25], [5.63, 9.65, 13.57], [4.29, 4.24, 13.12], [9.79, 9.99, 1.88], [13.92, 9.29, 6.71], [12.06, 10.08, 9.8], [1.88, 11.85, 2.73], [8.21, 14.1, 6.17], [6.01, 8.38, 6.53], [11.05, 8.85, 11.6], [11.75, 9.05, 2.55], [11.62, 5.46, 3.35], [11.88, 1.33, 4.16], [14.52, 10.67, 3.01], [3.44, 12.97, 5.7], [7.18, 1.9, 1.27], [3.57, 8.07, 8.52], [5.89, 6.35, 0.49], [6.7, 12.88, 7.49], [0.8, 5.62, 2.32], [1.84, 1.4, 9.99], [0.37, 12.29, 11.7], [3.01, 12.54, 9.15], [14.28, 13.13, 5.65], [1.3, 0.69, 14.03], [2.84, 0.1, 8.29], [2.19, 7.3, 5.43], [3.35, 3.18, 6.72], [6.47, 13.57, 11.12], [3.05, 8.25, 3.5], [10.7, 6.89, 14.62], [11.91, 3.56, 7.62], [1.52, 9.5, 14.32], [12.8, 1.42, 0.65], [10.1, 12.9, 12.31], [9.41, 2.32, 13.27], [7.44, 5.0, 13.99], [11.43, 6.55, 11.2], [5.87, 10.2, 10.35], [13.16, 2.63, 2.64], [1.56, 7.31, 9.44], [4.65, 10.2, 0.96], [13.61, 5.9, 11.87], [13.12, 5.36, 6.66], [7.86, 9.42, 5.55], [13.28, 5.05, 14.05], [2.9, 3.16, 4.43], [10.09, 5.2, 1.58], [6.66, 6.16, 6.93], [6.67, 13.16, 2.53], [14.52, 7.67, 5.1], [3.97, 14.38, 3.8], [1.19, 4.27, 7.25], [7.48, 5.13, 3.56], [8.96, 13.33, 2.88], [11.04, 7.56, 4.27], [12.79, 0.37, 10.23], [14.02, 6.76, 0.88], [1.69, 2.75, 0.42], [4.68, 14.08, 14.6], [9.66, 13.02, 9.99], [9.9, 13.79, 0.75], [7.88, 6.33, 12.04], [12.6, 10.51, 13.94], [10.29, 7.53, 7.5]]}}, "density": {"method": "The volume that VASP's r²SCAN+rVV10 gave after the learned potential's quench.", "known_error": "It was about 4% under the measured density in 32 chalcogenide glasses and films.", "g_per_cm3": 4.34}, "thermal_conductivity": {"method": "Calculated by the harmonic theory of Allen and Feldman, in r²SCAN+rVV10 without spin, by our plane-wave PAW DFT code. That relaxed the cell's atoms again at its volume, to 0.003 eV/Å, and found its force constants by perturbation theory, at 300 eV and Γ. They were interpolated to 4×4×4 wavevectors, with the long-ranged forces of the Born charges. A mode's diffusivity sums its couplings to the others by the heat flux, and we gave that sum's delta function a Gaussian's standard deviation of 0.34 meV, which is four spacings of the lower half of the modes. The modes have Bose–Einstein statistics, and the structure is frozen at every temperature. Anharmonicity, the long free paths of sound waves, any electrons' heat and a film's interfaces are left out.", "known_error": "It usually reads low, and it failed its check on changes. For about 35 chalcogenide glasses and films at room temperature, it gave a median of about 0.75 of the measured value, and 0.6 to 1.15 for eight in ten. Most bulk selenides read about 0.7, as did Ge₂Sb₂Te₅, the best-measured film, while one laboratory's films and two Te-rich glasses mostly read high. It followed the changes among bulk Ge–Ga–Se glasses, but among like tellurides it did worse than assuming none. Other temperatures are unchecked, and many such glasses soften or crystallise below 600 K.", "cautions": ["Some of these results are doubtful; see the notes after them."], "at_300_k_w_per_m_k": 0.129, "along_x_y_and_z_at_300_k_w_per_m_k": [0.126, 0.109, 0.151], "by_temperature_w_per_m_k": {"100 K": 0.12, "150 K": 0.125, "200 K": 0.127, "250 K": 0.128, "300 K": 0.129, "400 K": 0.129, "500 K": 0.129, "600 K": 0.13}, "notes_on_the_results": {"cautions": ["In this cell, some interpolated modes away from Γ are imaginary, and are left out."]}}, "run_times": ["r²SCAN+rVV10 relaxation, perturbation theory with a field and Allen–Feldman sums in our DFT code (100 atoms): 1,441 s on 16 vCPUs (AMD EPYC)."]}